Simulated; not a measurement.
{"formula": "NaBa4Ru3O12", "space_group": "P6_3mc", "property": "refractive index and optical absorption", "method": {"name": "r²SCAN by independent particles, moved to HSE06's gap, without excitons, local fields, phonons or spin–orbit coupling", "program": "dft", "known_error": "We have no test on magnets, and in our tests on 54 other crystals with direct gaps over 1.2 eV, it missed the refractive index measured below the gap by 3% on average."}, "notes": ["The onsets share the error of HSE06's gap. In our one test on a magnet of a 4d or 5d metal HSE06's gap was about 2 eV wider than the measured one, and in 44 magnetic insulators of 3d metals it missed by 0.7 eV on average.", "The remaining notes are on the crystal's structure and ground state.", "r²SCAN can choose the wrong magnetic order, or give one to a crystal that really has none."], "caution": "Some of these results are doubtful; see the notes after them.", "structure": {"cell": {"a": 5.802, "c": 19.269}, "sites": [["Na", "2b", "1/3", "2/3", -0.0012], ["Ba", "2a", 0, 0, 0.0562], ["Ba", "2b", "1/3", "2/3", 0.1851], ["Ba", "2b", "1/3", "2/3", 0.4371], ["Ba", "2b", "1/3", "2/3", 0.8118], ["Ru", "2a", 0, 0, 0.2372], ["Ru", "2a", 0, 0, 0.3766], ["Ru", "2b", "1/3", "2/3", 0.6211], ["O", "6c", 0.1501, 0.8499, 0.3031], ["O", "6c", 0.1568, 0.8432, 0.9279], ["O", "6c", 0.1646, 0.8354, 0.6834], ["O", "6c", 0.4868, 0.5132, 0.5675]], "relaxed_in": "r²SCAN", "starting_structure": "a measured one from the Crystallography Open Database"}, "values": {"refractive_index_at_long_wavelengths": 2.41, "electronic_permittivity": 5.81, "refractive_index_at_589_nm": 2.75, "refractive_index_at_589_nm_by_polarisation": {"across c": 2.67, "along c": 2.9}, "birefringence_at_long_wavelengths": 0.09, "birefringence_at_589_nm": 0.231, "abbe_number": null, "onset_of_direct_absorption_at_1_per_μm_eV": 2.32, "onset_above_band_gap_eV": 0.02, "onset_of_direct_absorption_at_10_per_μm_eV": 2.49, "direct_absorption_at_589_nm_per_μm": 0, "efficiency_of_an_ideal_solar_cell_0.5_μm_thick_by_direct_absorption_percent": 15.8}, "ground_state": {"method": "r²SCAN", "program": "dft", "energy_above_hull_meV_per_atom": 0, "magnetic_order": "antiferromagnetic"}, "notes_on_the_results": {"notes": ["Every transition is moved up by 1.19 eV, which makes the least direct gap 2.30 eV, as in HSE06. That is also its band gap.", "The transition across r²SCAN's least direct gap, at M, is weak: its Kane energy 2|p|²/m is 0.02 eV, as a mean over polarisations (0.00 across c and 0.06 along c). That is summed over the 2 transitions within about 0.03 eV of the lowest. No transition at that point up to 3.0 eV higher has a mean Kane energy of 1 eV.", "Some polarisation reaches 1 per μm at 2.30 eV, and at 2.40 eV all of them do, a spread of 0.10 eV. By axis, it is first reached at 2.40 eV across c and 2.30 eV along c.", "Up to 9 eV, the mean ε₂, smoothed by 0.1 eV, has 5 peaks, of which the lowest in energy and the most prominent are 6.1 at 2.6 eV, 4.8 at 4.1 eV, 4.9 at 5.9 eV and 5.8 at 7.6 eV.", "The mean index rises by 0.9569 from 656 to 486 nm, for an Abbe number of 1.8, which doesn't count, since the crystal absorbs at or near those wavelengths.", "Sunlight (AM1.5G) offers 8.9 mA/cm² above the band gap of 2.30 eV, of which a film 500 nm thick on a mirror, with no reflection at its front, absorbs 8.6. With only the radiative loss of a perfect absorber with that gap, a film's efficiency would be 15.8%. That is as uncertain as the absorption near the edge.", "The shift exceeds the gap that it corrects, so the strength of the absorption near the edge is uncertain. Where that absorption is strong, the index is uncertain too, even at long wavelengths. In a magnet one shift for all transitions is crude, and those within an ion's own shell, which colour many such crystals, are missing.", "The remaining notes are on the crystal's structure and ground state.", "Without a U, the gap in r²SCAN of a compound with moments on an open d shell can be several times too narrow.", "The ground state leaves out spin–orbit coupling, which is strong on Ru, and can change or remove the moments, and with them the order and any gap."]}, "run_times": {"this_property": ["HSE06 single point with band energies (40 atoms, 32 k-points, bands at 2 k-points, spin-polarised): 2.9 min on 32 vCPUs (AMD EPYC).", "r²SCAN single point with independent-particle optics (40 atoms, 98 k-points, 359 bands, k·p interpolation between the k-points, spin-polarised): 3.4 min on 16 vCPUs (Intel Xeon).", "r²SCAN single point with independent-particle optics (40 atoms, 98 k-points, 1 k-point for the optics, 121 empty bands, spin-polarised): 2.5 min on 16 vCPUs (Intel Xeon).", "Together these used 3.1 vCPU-hours."]}}